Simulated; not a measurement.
{"formula": "YRhGe2", "space_group": "Immm", "property": "optical response and colour of a metal", "method": {"name": "r²SCAN", "program": "dft", "known_error": "In our tests on 21 metals, its reflectance near 633 nm missed the measured one by 4 percentage points in the median, but by 19 to 28 in copper, TiN and AuAl₂, and in an earlier test by 38 in VN."}, "notes": ["The spectrum is that of independent particles, without local fields or spin–orbit coupling. The free electrons' damping isn't calculated, but taken as 0.1 eV. The transitions between bands are smeared by 0.1 eV, and their lifetimes, which would smooth peaks and dips, are left out.", "A reflectance is a flat surface's at normal incidence, and the colour is that of its mirror reflection in daylight. They and ε are means over polarisations. The film is free-standing and has that mean ε, and the sunlight is AM1.5G. The sphere is far smaller than the wavelength, and a value for a range is a mean over photon energy.", "The lowest plasmon is taken as the first energy at which ε₁ rises through zero with an ε₂ under 2, or under 5 if that zero is sharp. The strongest peak of energy loss can lie far higher. Over 8 eV ε₁ often grazes zero, so the plasmon can be many eV wide, and another zero could have counted. Its energy hasn't been tested against measurement."], "caution": "The crystal's structure or ground state is in some doubt; see the notes after the results.", "structure": {"cell": {"a": 4.271, "b": 8.854, "c": 15.916}, "sites": [["Y", "4g", 0, 0.2364, 0], ["Y", "4i", 0, 0, 0.206], ["Rh", "8l", 0, 0.2481, 0.3534], ["Ge", "4i", 0, 0, 0.4214], ["Ge", "4j", 0.5, 0, 0.0773], ["Ge", "8l", 0, 0.3464, 0.1983]], "relaxed_in": "r²SCAN", "starting_structure": "a calculated one from the Open Quantum Materials Database"}, "values": {"unscreened_plasma_energy_of_free_electrons_eV": 3.26, "least_unscreened_plasma_energy_over_polarisations_eV": 1.93, "polarisation_of_plasmon_and_onset": "along a", "lowest_plasmon_eV": 17.12, "interband_onset_eV": null, "reflectance_percent": {"450 nm": 46, "550 nm": 46, "633 nm": 46, "650 nm": 46}, "permittivity_at_633_nm": {"ε1": 5.2, "ε2": 16}, "interband_ε2": {"0.5 eV": 44, "0.75 eV": 29, "1 eV": 26, "1.25 eV": 22, "1.5 eV": 19, "2 eV": 16, "3 eV": 13, "5 eV": 9.9}, "colour_CIELAB": {"L*": 74, "a*": -1, "b*": 0, "C*": 1}, "sunlight_absorbed_by_an_opaque_piece_percent": 49, "daylight_through_a_10_nm_film_percent": 27, "width_of_hyperbolic_range_eV": 0.0, "absorption_of_a_small_sphere_in_water_um2_per_um3": {"400 to 700 nm": 14, "700 to 1350 nm": 6.6}, "mean_interband_ε2_from_800_to_2500_nm": 26}, "ground_state": {"method": "r²SCAN", "program": "dft", "energy_above_hull_meV_per_atom": 0, "magnetic_order": "none"}, "notes_on_the_results": {"notes": ["The free electrons' plasma energy is 3.26 eV (4.8 along a, 1.9 along b and 2.2 along c). The plasmon is given for light polarised along a, where the crystal conducts best. That polarisation's ε₁ first rises through zero at 1.33 eV, but with an ε₂ of 10 that is too damped to count as a plasmon. The lowest zero that is sharp, or has little loss, is the plasmon at 17.12 eV.", "For light polarised along a, the ε₂ of the transitions between bands is already over 1 at 0.3 eV, the lowest energy that is looked at, so no onset is given. A clear window, in which it stays under 1 just above the plasmon, is looked for only where the plasmon lies under 5 eV.", "At 633 nm, by axis, ε is 5.3 + 11i along a, 10 + 16i along b and −0.31 + 20i along c. Depending on the polarisation, it reflects 39% along a, 45% along b and 54% along c, a contrast of 15 points.", "The absorption of a small sphere of it in water has no strong, clear peak between 0.5 and 5 eV, but rises to 48 μm² per μm³ by 5 eV. The sphere's plasmon needs ε₁ near −3.5 and a small ε₂.", "From 3.93 eV to 5.39 eV, ε₁ is negative for one polarisation and positive for another, and that is the widest of several such stretches. But to count as hyperbolic it has to be larger in size than ε₂ in both, and no such range is 0.05 eV wide. Within that stretch it comes nearest at 4.72 eV, where ε is 1.5 + 11i along a, −2.9 + 12i along b and 0.12 + 8.7i along c.", "The remaining notes are on the crystal's structure and ground state.", "Learned potentials relaxed some other structures of this formula and put them higher, and DFT didn't calculate them, so one may still be lower."]}, "run_times": {"this_property": ["r²SCAN single point with independent-particle optics (16 atoms, 225 k-points, 128 empty bands): 22 min on 16 vCPUs (AMD EPYC)."]}}